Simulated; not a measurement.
{"formula": "AgBi2PtO6", "space_group": "R3", "property": "relaxed structure and formation energy", "method": {"name": "r²SCAN", "program": "dft", "known_error": "On oxides and halides in our tests, it missed measured formation enthalpies by 0.07 eV per atom and volumes by 1% on average. Its competing phases and elements may have used any of our builds. Put on one zero, their energies agreed within 0.13 meV per atom in nine of ten, but about one magnetic run in fifty ended in another state."}, "notes": ["The values with spin–orbit coupling rest on a further run, with no atom moved. All the others leave it out. In our tests on four compounds of Pb, formation energies lay 0.12 eV per atom below measured enthalpies on average without the coupling, and 0.03 below with it.", "The hull is built from a list of measured and predicted phases of these elements, in the same method. Most of those were relaxed by a learned potential and then loosely by DFT, which in a few left the potential's cell as it was.", "In our tests the cohesive energies of 22 transition metals missed by 0.4 eV per atom on average, and a compound carries its elements' errors in proportion.", "Without spin–orbit coupling, which lowers free atoms of Tl, Pb, Bi and Po, the cohesive energy is too high.", "The states at the Fermi level are averaged over about 0.1 eV.", "A label such as Bi1 counts that element's sites, in the structure's order.", "The formation energy is relative to fcc Ag, rhombohedral Bi, fcc Pt and O₂ molecules.", "Our list of phases has no other structure of this formula, so none was compared.", "This is the lowest state found from seven collinear starts."], "caution": "Some of these results are doubtful; see the notes after them.", "structure": {"cell": {"a": 5.749, "c": 15.096}, "sites": [["Ag", "3a", 0, 0, 0], ["Bi", "3a", 0, 0, 0.219], ["Bi", "3a", 0, 0, 0.7371], ["Pt", "3a", 0, 0, 0.5318], ["O", "9b", 0.05, 0.3497, 0.1285], ["O", "9b", 0.0668, 0.6719, 0.2823]], "relaxed_in": "r²SCAN", "before_relaxation": {"source": "a calculated one from the Alexandria database", "space_group": "R3", "cell": {"a": 5.802, "c": 15.652}, "sites": [["Ag", "3a", 0, 0, 0], ["Bi", "3a", 0, 0, 0.2348], ["Bi", "3a", 0, 0, 0.7577], ["Pt", "3a", 0, 0, 0.5568], ["O", "9b", 0.0411, 0.3581, 0.1548], ["O", "9b", 0.0739, 0.6896, 0.3055]]}}, "values": {"formation_energy_eV_per_atom": -0.824, "energy_above_hull_meV_per_atom": 94, "cohesive_energy_eV_per_atom": 3.84, "band_gap_eV": 0.0, "states_at_fermi_level_per_eV_per_atom": 0.44, "unenhanced_sommerfeld_coefficient_mJ_per_K2_per_mol_of_atoms": 1.05, "density_g_per_cm3": 9.42, "volume_Å3_per_atom": 14.4, "magnetic_order": "none", "formation_energy_with_spin_orbit_eV_per_atom": -0.74, "band_gap_with_spin_orbit_eV": 0.0, "states_at_fermi_level_with_spin_orbit_per_eV_per_atom": 0.47, "dimensions_of_bonding": 3, "is_polar": true, "nearest_neighbours_Å": {"Pt–O": 2.0, "Ag–O": 2.28, "Bi–O": 2.31}, "neighbours": {"Ag": "6 O (3 at 2.28 and 3 at 2.70 Å) [AgO₆ octahedron, uneven bonds, angles 74 to 109°]", "Bi1": "6 O (3 at 2.31 and 3 at 2.33 Å) [BiO₆ octahedron, angles 73 to 104°]", "Bi2": "6 O (3 at 2.33 and 3 at 2.40 Å) [BiO₆ octahedron, angles 68 to 107°]", "Pt": "6 O (3 at 2.00 and 3 at 2.03 Å) [PtO₆ octahedron, angles 84 to 95°]", "O1": "1 Pt at 2.03 Å, 2 Bi at 2.33 Å and 1 Ag at 2.70 Å", "O2": "1 Pt at 2.00 Å, 1 Ag at 2.28 Å and 2 Bi at 2.31 and 2.40 Å"}, "shortest_distances_of_other_pairs_Å": {"Bi–Pt": 3.1, "Ag–Bi": 3.31, "Ag–Pt": 3.89}, "lowest_mixture_of_other_formulas": [{"formula": "Bi3Pt3O11", "space_group": "Pn-3", "share_of_atoms": 0.567, "formation_energy_eV_per_atom": -0.992, "structure_is_from": "the Materials Project"}, {"formula": "Ag2BiO3", "space_group": "Pnn2", "share_of_atoms": 0.191, "formation_energy_eV_per_atom": -0.641, "structure_is_from": "the Materials Project"}, {"formula": "Bi4O7", "space_group": "P-1", "share_of_atoms": 0.175, "formation_energy_eV_per_atom": -1.197, "structure_is_from": "the Materials Project"}, {"formula": "Ag25Bi3O18", "space_group": "P-3", "share_of_atoms": 0.067, "formation_energy_eV_per_atom": -0.352, "structure_is_from": "the Materials Project"}], "energy_above_that_mixture_meV_per_atom": 94}, "notes_on_the_results": {"notes": ["DFT reaches this structure both by itself and after a learned potential has taken the relaxation's first steps. No distortion of lower symmetry was looked for, except any that an order of spins or orbitals brings, so the crystal may be unstable against one.", "The crystal's relaxation moved far from the starting structure.", "Through its 6 O, Ag shares a face with 1 Bi, edges with 3 Bi, and corners with 3 Bi and 6 Pt. Through its 6 O, Bi1 shares a face with 1 Ag, edges with 3 Pt, and corners with 3 Ag and 6 Bi (Bi–O–Bi 119 to 134°). Through its 6 O, Bi2 shares a face with 1 Pt, edges with 3 Ag, and corners with 6 Bi (Bi–O–Bi 119 to 134°) and 3 Pt. Through its 6 O, Pt shares a face with 1 Bi, edges with 3 Bi, and corners with 6 Ag and 3 Bi."]}, "run_times": {"relaxation_and_ground_state": ["The learned potential PET-MAD, first guess at the structure, which DFT may not use (10 atoms): 11 s on 4 vCPUs (Intel Xeon).", "r²SCAN single point, 7 runs (10 atoms): from 13 s (5×5×5 k-mesh, light settings) to 26 s (5×5×5 k-mesh, spin-polarised, light settings) on 4 vCPUs (Intel Xeon), summing to 2.3 min.", "r²SCAN single point, 7 runs: from 6 s (20 atoms, 64 k-points, spin-polarised, light settings) to 41 s (10 atoms, 9×9×9 k-mesh, spin-polarised) on 16 vCPUs, summing to 2.2 min.", "r²SCAN relaxation, 5 runs (10 atoms): from 8 s (100 k-points, spin-polarised, 9 steps) to 65 s (7×7×7 k-mesh, spin-polarised, 14 steps) on 16 vCPUs, summing to 2.2 min.", "r²SCAN single point with band energies (10 atoms, 7×7×7 k-mesh, bands at 294 k-points): 10 s on 16 vCPUs (AMD EPYC).", "r²SCAN single point with density of states (10 atoms, 5×5×5 k-mesh, 10×10×10 k-mesh for the density of states): 17 s on 16 vCPUs (Intel Xeon).", "r²SCAN+SOC single point with density of states (10 atoms, 5×5×5 k-mesh, 10×10×10 k-mesh for the density of states): 45 s on 16 vCPUs (Intel Xeon).", "Together these used 99 vCPU-minutes."]}}